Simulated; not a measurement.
{"formula": "P2Te2S9", "space_group": "Cc", "property": "band gap", "method": {"name": "HSE06, without phonons or spin–orbit coupling, but for the values that name the coupling", "program": "dft", "known_error": "In our tests on 150 semiconductors to which it gave 1 to 4 eV, HSE06 missed the measured gap by 0.3 eV on average, and was up to about 1 eV too narrow in ionic ones."}, "notes": ["The change that spin–orbit coupling makes to the gap is from HSE06 made self-consistent with it.", "In our tests on 16 gaps under 4 eV, HSE06 with the coupling was 0.2 eV narrower than measured on average, and it can be 1 eV narrower in an ionic crystal.", "Coordinates of k are in the reciprocal axes of the conventional cell."], "values": {"band_gap_eV": 2.02, "gap_type": "indirect", "valence_top_at": "Γ", "conduction_bottom_at": "zone-boundary point k = (0.5, 0.5, 0)", "least_direct_gap_eV": 2.13, "least_direct_gap_at": "zone-boundary point k = (0.5, 0.5, 0)", "band_gap_with_spin_orbit_eV": 1.96, "least_direct_gap_with_spin_orbit_eV": 2.07}, "structure": {"cell": {"a": 6.777, "b": 16.405, "c": 11.543, "beta": 100.61}, "sites": [["P", "4a", 0, 0.1048, 0], ["P", "4a", 0.0895, 0.1822, 0.6116], ["Te", "4a", 0.3804, 0.2143, 0.3243], ["Te", "4a", 0.4237, 0.012, 0.5578], ["S", "4a", 0.0376, 0.1822, 0.436], ["S", "4a", 0.0514, 0.4159, 0.8929], ["S", "4a", 0.1015, 0.2245, 0.9933], ["S", "4a", 0.1328, 0.2988, 0.6866], ["S", "4a", 0.1326, 0.0745, 0.1666], ["S", "4a", 0.1574, 0.0285, 0.899], ["S", "4a", 0.2098, 0.4017, 0.4382], ["S", "4a", 0.3771, 0.1347, 0.6743], ["S", "4a", 0.3857, 0.373, 0.1913]], "relaxed_in": "r²SCAN+rVV10", "starting_structure": "a calculated one from the Open Quantum Materials Database"}, "ground_state": {"method": "r²SCAN+rVV10", "program": "dft", "energy_above_hull_meV_per_atom": 56, "band_gap_eV": 1.47, "band_gap_with_spin_orbit_eV": 1.43, "magnetic_order": "none"}, "run_times": {"this_property": ["HSE06 single point with band energies (26 atoms, 24 k-points, bands at 3 k-points): 39 s on 32 vCPUs (AMD EPYC).", "HSE06 single point with band energies (26 atoms, 6 k-points, bands at 1 k-point): 21 s on 16 vCPUs (AMD EPYC).", "HSE06+SOC single point with band energies (26 atoms, 6 k-points, bands at 1 k-point): 82 s on 32 vCPUs (AMD EPYC).", "Together these used 70 vCPU-minutes."]}}